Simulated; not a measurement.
{"formula": "Zr2Au3", "space_group": "I4/mmm", "property": "Bader charges", "method": {"name": "r²SCAN, with Bader's analysis of the density", "program": "our DFT code", "known_error": "In our tests on over 100 crystals, our DFT code's and VASP's mean charges of an element differed by 0.01 e in the median, and by about 0.3 e at most, in perchlorates, where our DFT code's match a calculation with all the electrons."}, "notes": ["Sites are numbered by element in the order of the structure's list, and are given only where an element's atoms differ by 0.05 e or more.", "A Bader charge is not an oxidation state: in a salt it's usually smaller, and in an alloy it also counts how the atoms share the space.", "Our own script averages the atoms' charges, and gives any maximum of the density on a bond between two like atoms of a non-metal or metalloid to those atoms.", "Electrons between the atoms, as in an electride, count as an atom's unless the density has a maximum there.", "The values leave out spin–orbit coupling."], "caution": "The crystal's structure or ground state is in some doubt; see the notes after the results.", "structure": {"cell": {"a": 3.533, "c": 15.464}, "sites": [["Zr", "4e", 0, 0, 0.393], ["Au", "2a", 0, 0, 0], ["Au", "4e", 0, 0, 0.2008]], "relaxed_in": "r²SCAN", "starting_structure": "a calculated one from the Alexandria database"}, "values": {"mean_charges_e": {"Zr": 1.7, "Au": -1.13}, "charges_of_unlike_sites_e": {"Au1": -1.5, "Au2": -0.95}, "mean_basin_volumes_Å3": {"Zr": 14.1, "Au": 22.8}}, "ground_state": {"method": "r²SCAN", "program": "our DFT code", "energy_above_hull_meV_per_atom": 64, "magnetic_order": "antiferromagnetic", "kind_of_order_is_decided_in_this_method": false}, "notes_on_the_results": {"notes": ["The remaining notes are on the crystal's structure and ground state.", "The magnetic order is undecided, since the lowest states are too close to rank with confidence. DFT often gives a metal weak moments that the real one lacks, so this one's may not be real."]}, "run_times": {"this_property": ["Our DFT code, r²SCAN single point with Bader charges (10 atoms, 512 k-points, spin-polarised): 58 s on 16 vCPUs (Intel Xeon)."]}}